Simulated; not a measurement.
{"formula": "Mg3ZnS4", "space_group": "P-43m", "property": "quasiparticle band gap", "method": {"name": "G₀W₀ from r²SCAN, without phonons or spin–orbit coupling, but for the values that name the coupling", "program": "dft", "known_error": "In our tests on 44 semiconductors without heavy atoms, none an oxide, G₀W₀ from r²SCAN missed the measured band gap by 0.15 eV on average, and was more often too wide."}, "notes": ["For the gap with spin–orbit coupling, each band edge is moved as the coupling moves it in r²SCAN.", "Excitons absorb light below this gap: by some tens of meV in a covalent semiconductor, by up to several tenths of an eV in an oxide, and by 1 to 4 eV where molecular ions or separate groups, such as NO₂⁻ or VO₄³⁻, hold them.", "The DFT code gives the quasiparticle levels, and our own scripts extrapolate them in plane waves and k-points and interpolate them onto a denser mesh of k-points.", "Coordinates of k are in the reciprocal axes of the conventional cell."], "caution": "Some of these results are doubtful; see the notes after them.", "structure": {"cell": {"a": 5.594}, "sites": [["Mg", "3c", 0, 0.5, 0.5], ["Zn", "1a", 0, 0, 0], ["S", "4e", 0.2437, 0.2437, 0.2437]], "relaxed_in": "r²SCAN", "starting_structure": "a calculated one from the Alexandria database"}, "values": {"band_gap_eV": 4.94, "gap_type": "direct, or nearly so", "valence_top_at": "Γ", "conduction_bottom_at": "Γ", "least_direct_gap_eV": 4.94, "numerical_error_eV": 0.06, "quasiparticle_weight_at_valence_top": 0.78, "quasiparticle_weight_at_conduction_bottom": 0.82, "gap_between_the_same_states_in_r²SCAN_eV": 3.58, "gap_between_the_same_states_with_bare_exchange_eV": 10.5, "band_gap_with_spin_orbit_eV": 4.91, "least_direct_gap_with_spin_orbit_eV": 4.91}, "ground_state": {"method": "r²SCAN", "program": "dft", "energy_above_hull_meV_per_atom": 35, "band_gap_eV": 3.58, "magnetic_order": "none"}, "notes_on_the_results": {"notes": ["Other k-points, in another valley or along a flat band, lie so near an edge in energy that whether the gap is direct is too close to tell. Taken at face value, the valence band is 0.05 eV lower at a point near k = (0.2, 0.2, 0) than at Γ.", "On 32 k-points, with the screening and the empty bands cut off at 100 eV, G₀W₀'s gap is an unconverged 4.78 eV. Extrapolating the mesh, from 16 and 32 points, changes that by +0.02 eV. Extrapolating the basis, by runs with harder PAW files and cutoffs of up to 260 eV on a coarser mesh, and by a remainder that is fitted to higher cutoffs in small cells, changes it by +0.14 eV. The numerical error is about ±0.06 eV, mostly from the basis."]}, "run_times": {"this_property": ["G₀W₀@r²SCAN quasiparticle energies with their ground state, 6 runs (8 atoms): from 7 s (2 k-points, 431 bands, 100 eV screening cutoff) to 25 s (2 k-points, 1,704 bands, 260 eV screening cutoff) on 4 vCPUs (AMD EPYC), summing to 95 s.", "r²SCAN single point with band energies (8 atoms, 54 k-points, bands at 3 k-points): 4 s on 4 vCPUs (Intel Xeon 6975P-C).", "r²SCAN+SOC single point with band energies (8 atoms, 54 k-points, with a search for the band edges over many further k-points): 6 s on 16 vCPUs (AMD EPYC).", "Together these used 8.2 vCPU-minutes."]}}